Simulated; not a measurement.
{"formula": "Ba5Sb4", "space_group": "Cmce", "property": "Seebeck coefficient against doping and temperature", "of": {"carriers": "holes"}, "method": {"name": "Boltzmann equation at a constant relaxation time, on r²SCAN's bands with spin–orbit coupling and without rVV10", "program": "The DFT code and BoltzTraP2 26.3.1", "known_error": "In our tests on 18 doped crystals with gaps under 1 eV in r²SCAN, it missed 76 measured coefficients by 24 μV/K in the median, and nine in ten by under 100. Our checks add no k-points between the lines that a note describes, so a value can occasionally be off by several times what they show, above all where many bands cross near an edge, as in a supercell."}, "notes": ["The undoped values hang on the gap, and the coefficient above all on the assumption that electrons and holes have the same relaxation time. At 300 K they hold only for a perfect crystal, since a real one's defects can outnumber so few carriers.", "Each mass is that of one parabolic band with as many holes and the same conductivity or Seebeck coefficient. Those are of the holes alone, and count the undoped crystal's own among them. The Seebeck mass is null where no such band was found.", "The values without an axis are for grains of all orientations side by side.", "While one sign of carrier conducts, the coefficient depends on how the relaxation time changes with energy, and not on its length. The second set of values has scattering in proportion to the density of states, which in doped crystals missed measurements by more, nearly always falling short, and sometimes had the wrong sign.", "The highest power factor is sought among the dopings of 10¹⁷ to 10²¹ per cm³ that give the coefficient the carriers' own sign, and leave the Fermi level within 0.5 eV of the gap.", "Doping only moves the Fermi level in the static crystal's bands, which is crude at 10²¹ per cm³. Phonon drag and polarons are left out, and whether the crystal can be so doped or so heated isn't calculated."], "caution": "Some of these results are doubtful; see the notes after them.", "values": {"net_doping_per_cm3": [1e+18, 1e+19, 1e+20, 1e+21], "seebeck_coefficient_microvolt_per_K": {"300 K": [476, 282, 117, 1], "600 K": [198, 323, 177, 18], "900 K": [70, 115, 193, 43]}, "seebeck_coefficient_with_scattering_by_density_of_states_microvolt_per_K": {"300 K": [410, 218, 73, -43], "600 K": [355, 300, 131, -36], "900 K": [210, 216, 162, -13]}, "seebeck_coefficient_by_axis_microvolt_per_K": {"a": {"300 K": [430, 234, 56, 137], "600 K": [233, 292, 148, 169], "900 K": [196, 223, 245, 174]}, "b": {"300 K": [472, 279, 114, -6], "600 K": [null, 309, 174, 7], "900 K": [null, 62, 181, 33]}, "c": {"300 K": [483, 289, 122, -3], "600 K": [233, 334, 181, 10], "900 K": [103, 143, 197, 34]}}, "conductivity_over_relaxation_time_1e18_per_ohm_m_s": {"300 K": [0.04, 0.39, 3.4, 15], "600 K": [0.16, 0.36, 2.9, 14], "900 K": [0.89, 0.95, 2.4, 12]}, "conductivity_over_relaxation_time_by_axis_1e18_per_ohm_m_s": {"a": {"300 K": [0.0075, 0.071, 0.41, 1.7], "600 K": [0.018, 0.044, 0.29, 2.3], "900 K": [0.087, 0.097, 0.27, 2.3]}, "b": {"300 K": [0.044, 0.43, 3.7, 16], "600 K": [0.18, 0.39, 3.1, 13], "900 K": [1.0, 1.1, 2.6, 11]}, "c": {"300 K": [0.067, 0.67, 6.2, 28], "600 K": [0.27, 0.64, 5.4, 25], "900 K": [1.5, 1.7, 4.5, 21]}}, "undoped_seebeck_coefficient_microvolt_per_K": {"300 K": 320, "600 K": 145, "900 K": 64}, "undoped_seebeck_coefficient_with_scattering_by_density_of_states_microvolt_per_K": {"300 K": 734, "600 K": 354, "900 K": 208}, "undoped_seebeck_coefficient_by_axis_microvolt_per_K": {"a": {"300 K": 329, "600 K": 197, "900 K": 193}, "b": {"300 K": null, "600 K": null, "900 K": null}, "c": {"300 K": null, "600 K": 186, "900 K": 98}}, "undoped_conductivity_over_relaxation_time_1e18_per_ohm_m_s": {"300 K": 0.00075, "600 K": 0.14, "900 K": 0.88}, "undoped_conductivity_over_relaxation_time_by_axis_1e18_per_ohm_m_s": {"a": {"300 K": 0.00014, "600 K": 0.017, "900 K": 0.086}, "b": {"300 K": 0.00086, "600 K": 0.17, "900 K": 1.0}, "c": {"300 K": 0.0012, "600 K": 0.25, "900 K": 1.5}}, "undoped_carriers_of_each_sign_per_cm3": {"300 K": 1.4e+16, "600 K": 3.2e+18, "900 K": 2.4e+19}, "fermi_level_below_the_valence_band_top_eV": {"300 K": [-0.08, -0.01, 0.07, 0.31], "600 K": [-0.15, -0.09, 0.04, 0.29], "900 K": [-0.13, -0.12, -0.01, 0.26]}, "conductivity_mass_in_electron_masses": {"300 K": [0.71, 0.72, 0.82, 1.9], "600 K": [0.88, 0.89, 0.96, 2.1], "900 K": [1.2, 1.2, 1.2, 2.4]}, "seebeck_mass_in_electron_masses": {"300 K": [0.87, 0.88, 0.94, null], "600 K": [0.87, 0.87, 0.85, 0.3], "900 K": [0.82, 0.82, 0.8, 0.48]}, "highest_power_factor_over_relaxation_time_1e10_W_per_m_K2_s": {"300 K": 4.8, "600 K": 9.2, "900 K": 10}, "doping_at_that_power_factor_per_cm3": {"300 K": 7e+19, "600 K": 1e+20, "900 K": 2e+20}, "seebeck_coefficient_at_that_power_factor_microvolt_per_K": {"300 K": 141, "600 K": 171, "900 K": 160}, "gap_of_these_bands_eV": 0.45}, "structure": {"cell": {"a": 17.788, "b": 9.055, "c": 9.102}, "sites": [["Ba", "4a", 0, 0, 0], ["Ba", "16g", 0.1462, 0.1697, 0.3342], ["Sb", "8d", 0.1987, 0, 0], ["Sb", "8f", 0, 0.1129, 0.6127]], "relaxed_in": "r²SCAN+rVV10", "starting_structure": "a measured one from the Crystallography Open Database"}, "ground_state": {"method": "r²SCAN+rVV10", "program": "dft", "energy_above_hull_meV_per_atom": 0, "magnetic_order": "none"}, "notes_on_the_results": {"notes": ["The undoped crystal's own electrons and holes change the coefficient by 10 μV/K or more up to 10¹⁹ per cm³ at 600 K and up to 10²⁰ at 900 K, and the second set's often at heavier doping and lower temperature too. Those values hang on the gap, and on giving electrons and holes the same relaxation time. r²SCAN usually makes a gap too narrow. HSE06 gives these bands a gap of 0.69 eV.", "The bands have a gap of 0.45 eV, against a gap of 0.48 eV without spin–orbit coupling.", "Within 0.3 eV of their top, the valence bands have maxima at Γ (one valley).", "The sums count the calculated bands' states within 1.2 eV of the band edges, with BoltzTraP2's limit on the Fermi function's argument (fd._FD_XMAX) set to 60. For the second set, our script finds the mean squared velocity at each energy in bins of 0.005 meV, on up to eight randomly shifted k-meshes.", "BoltzTraP2 interpolated the bands from 695 k-points that symmetry leaves distinct, and misses further points near the edges by about 1 meV. The crystal's lattice planes lie up to 9.1 Å apart, so each k-point near a band edge was put on a line of 12 across the zone, at right angles to those planes. As a check, the sums were repeated with lines of half as many, and with a Fourier series that is smoother from one line to the next, each time with other random shifts. That changes the given tables of Seebeck coefficients and conductivities by 5% or less, with a coefficient's size taken as at least 86 μV/K and at most 500. Any that it changes by over 5%, or doesn't give, is null, as is an axis's coefficient wherever its conductivity is. So is any mass or power factor that rests on one, or itself changes by over 10%, or whose best doping isn't settled.", "The remaining notes are on the crystal's structure and ground state.", "In r²SCAN+rVV10, a gap as narrow as this crystal's is often half the real one, or less."]}, "run_times": {"this_property": ["r²SCAN single point, 2 runs (18 atoms): 23 s (3×3×3 k-mesh) and 34 s (72 k-points) on 4 vCPUs (Intel Xeon).", "r²SCAN single point with band energies, 2 runs (18 atoms, 36 k-points): 17 s (bands at 52 k-points) and 17 s (bands at 46 k-points) on 16 vCPUs (AMD EPYC).", "r²SCAN single point with band energies, 2 runs (18 atoms, 36 k-points): 26 s (bands at 7 k-points) and 2.1 min (bands at 33 k-points) on 4 vCPUs (Intel Xeon).", "r²SCAN+SOC single point with band energies, 4 runs (18 atoms, 36 k-points): from 42 s (bands at 18 k-points) to 2.8 min (bands at 130 k-points) on 16 vCPUs (AMD EPYC), summing to 7.7 min.", "r²SCAN+SOC single point with band energies, 2 runs (18 atoms, 36 k-points, bands at 174 k-points): 4.1 to 9.5 min each on 16 vCPUs (Intel Xeon).", "BoltzTraP2, band interpolation and Boltzmann transport, 3 runs (18 atoms, 17 bands): from 10 s to 13 s (both of those: 695 irreducible k-points) on 4 vCPUs (Intel Xeon), summing to 34 s.", "BoltzTraP2, band interpolation and search for valleys (18 atoms, 17 bands, 353 irreducible k-points): 2 s on 4 vCPUs (Intel Xeon).", "Together these used 6.1 vCPU-hours."]}}